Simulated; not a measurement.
{"formula": "Cu2IrO5", "space_group": "C2/c", "property": "orbital make-up of the electronic states", "method": {"name": "r²SCAN, with Löwdin's projections of the states", "program": "our DFT code", "known_error": "In our tests on 61 crystals, our DFT code and VASP agreed within 0.05 eV on a centre and 1 point on a share nine times in ten, but another choice of orbitals often changes a share by 10 to 60% of itself, and typically moves a centre by 0.1 eV, or by 0.3 for an early metal's d and 0.7 for a metal's p."}, "notes": ["Our DFT code projects the states on free atoms' orbitals, made orthogonal by Löwdin's method, and our own script averages over energy, so counts and shares are approximate.", "A shell's centre is the mean energy of the middle 80% of its filled states, over all its element's atoms, and its marks are the means around their 10% and 90% points. Its count includes its share of the bonds, so a formally empty shell has one too.", "What a shell has below the lowest energy that is counted, as in the 2s bands of N, O and F, is left out, so its count can be short.", "Energies are from the Fermi level, and states are counted down to −12 eV. A shell may have gaps between its marks, so its centre is a mean and needn't be a level. Weight in a distant band can pull a mark far out, and the centre too.", "Densities of states are of both spins, and are converged to about 5%, except beside narrow peaks and in dips. Those at the Fermi level are averaged over about 0.1 eV, so beside a steep edge they take in its tail.", "The rest of the states lies in shells that aren't named, such as most elements' outer s, or in no orbital, as between the atoms. Most metals' empty p shells aren't projected on, so their neighbours' counts and shares take in part of that weight.", "These states are calculated without spin–orbit coupling, which would split Ir 5d.", "The remaining notes are on the crystal's structure and ground state.", "r²SCAN binds monovalent Cu in oxides too weakly against divalent Cu and the metal, by about 0.1 eV for each Cu atom in our test against measurement. So it makes Cu₂O unstable against CuO and Cu, though the real one is stable.", "Without a U, r²SCAN can turn an insulating oxide or halide with moments into a metal.", "r²SCAN can give a metal moments that are too large, or that the real one lacks, and can choose the wrong order."], "caution": "The crystal's structure or ground state is in some doubt; see the notes after the results.", "structure": {"cell": {"a": 9.669, "b": 5.281, "c": 6.977, "beta": 111.84}, "sites": [["Cu", "8f", 0.1281, 0.4767, 0.2183], ["Ir", "4a", 0, 0, 0], ["O", "4e", 0, 0.8306, 0.25], ["O", "8f", 0.0781, 0.3366, 0.4507], ["O", "8f", 0.1899, 0.1389, 0.1454]], "relaxed_in": "r²SCAN", "starting_structure": "a calculated one from the Alexandria database"}, "values": {"filled_shells": {"Cu 3d": {"electrons_per_atom": 9.1, "centre_eV": -3.0, "lower_mark_eV": -5.6, "upper_mark_eV": -1.1}, "Ir 5d": {"electrons_per_atom": 6.4, "centre_eV": -4.35, "lower_mark_eV": -7.7, "upper_mark_eV": -0.6}, "O 2p": {"electrons_per_atom": 4.9, "centre_eV": -4.33, "lower_mark_eV": -7.3, "upper_mark_eV": -1.1}}, "states_at_the_fermi_level_per_eV_per_atom": 0.41, "mean_states_per_eV_per_atom_in_ranges_from_the_fermi_level": {"−1.5 to 0 eV": 0.68, "−0.3 to 0 eV": 0.53, "0 to 0.3 eV": 0.43, "0 to 1.5 eV": 0.42}, "shares_at_the_fermi_level_percent": {"O 2p": 44, "Cu 3d": 28, "Ir 5d": 24, "the rest": 4}, "states_at_the_fermi_level_per_eV_per_atom_of_its_element": {"Cu 3d": 0.47, "Ir 5d": 0.78, "O 2p": 0.29}}, "ground_state": {"method": "r²SCAN", "program": "our DFT code", "energy_above_hull_meV_per_atom": 70, "magnetic_order": "antiferromagnetic"}, "notes_on_the_results": {"notes": ["Within 1.5 eV of the Fermi level the density of states, per eV and atom and averaged over about 0.1 eV, is highest (0.87) at −1.15 eV. Within 1.5 eV of the Fermi level it is lowest (0.000) at the upper end of that range.", "The remaining notes are on the crystal's structure and ground state.", "In its magnetic order, a distortion strains the crystal by up to 1.0% and shifts atoms by up to 0.05 Å, which is averaged out in the structure that is given."]}, "run_times": {"this_property": ["Our DFT code, r²SCAN single point with density of states (32 atoms, 168 k-points, 1,040-point k-mesh for the density of states, spin-polarised): 7.6 min on 16 vCPUs (AMD EPYC)."]}}